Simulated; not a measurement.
{"formula": "Pb2HgCl6", "space_group": "Pnnm", "property": "electric field gradients and quadrupole couplings", "method": {"name": "r²SCAN+rVV10", "program": "dft", "known_error": "These runs use's own PAW data, which differ from the ground state's."}, "notes": ["The gradients are for atoms at rest. Vzz is the tensor's principal value of largest size. A coupling is the size of eQVzz/h, for the isotope's tabulated quadrupole moment Q (Stone, IAEA, INDC(NDS)-0833, 2021). A site's number counts its element's sites in the structure's order.", "Spin–orbit coupling is left out, which can move the gradients at and beside Pb and Hg. In our tests it moved some heavy elements' by next to nothing, and Bi's in Bi₂Se₃ by over half.", "We haven't compared a gradient at Pb and Hg with measurement, so the known error doesn't cover it.", "The remaining notes are on the crystal's structure and ground state.", "Without spin–orbit coupling, the gap in r²SCAN+rVV10 of a halide of Tl or Pb is typically about 10% too narrow.", "With spin–orbit coupling a gap in r²SCAN+rVV10 is usually too narrow, so it needn't be nearer the real one than the gap without."], "structure": {"cell": {"a": 6.306, "b": 7.112, "c": 12.23}, "sites": [["Pb", "4e", 0, 0, 0.1779], ["Hg", "2c", 0, 0.5, 0], ["Cl", "4g", 0.2292, 0.1951, 0], ["Cl", "8h", 0.2502, 0.1649, 0.3454]], "relaxed_in": "r²SCAN+rVV10", "starting_structure": "a calculated one from the Alexandria database"}, "values": {"sites": {"Pb": {"Vzz_1e21_V_per_m2": 5.59, "asymmetry": 0.48}, "Hg": {"Vzz_1e21_V_per_m2": -11.3, "asymmetry": 0.09, "Vzz_axis": "towards a neighbouring Cl", "isotope": "201Hg", "quadrupole_coupling_size_MHz": 105, "highest_NQR_line_MHz": 52.8}, "Cl1": {"Vzz_1e21_V_per_m2": 7.86, "asymmetry": 0.31, "isotope": "35Cl", "quadrupole_coupling_size_MHz": 15.5, "highest_NQR_line_MHz": 7.89}, "Cl2": {"Vzz_1e21_V_per_m2": -8.6, "asymmetry": 0.61, "isotope": "35Cl", "quadrupole_coupling_size_MHz": 17.0, "highest_NQR_line_MHz": 9.0}}}, "ground_state": {"method": "r²SCAN+rVV10", "program": "dft", "energy_above_hull_meV_per_atom": 74, "magnetic_order": "none"}, "notes_on_the_results": {"notes": ["Among the atoms of Hg, Vzz lies along 2 different directions."]}, "run_times": {"this_property": ["r²SCAN+rVV10 single point with electric field gradients (18 atoms, 72 k-points): 43 s on 4 vCPUs (Intel Xeon)."]}}